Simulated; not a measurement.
{"formula": "K4Tm3ScSe8", "space_group": "R-3m", "property": "refractive index and optical absorption", "method": {"name": "r²SCAN+rVV10 by independent particles, moved to HSE06's gap, without excitons, local fields, phonons or spin–orbit coupling", "program": "our DFT code", "known_error": "We have no test with 4f electrons held in the core, and in our tests on 54 other crystals with direct gaps over 1.2 eV, it missed the refractive index measured below the gap by 3% on average."}, "notes": ["The 4f electrons of Tm are held in the core, so every transition from or to them is missing, and the real crystal can absorb light below these onsets.", "The onsets share the error of HSE06's gap. In our tests on six semiconductors with 4f electrons in the core, HSE06's gap was narrower than the measured one, mostly an edge of absorption, by 0.35 eV on average and by up to 0.6.", "The remaining notes are on the crystal's structure and ground state.", "Tm is calculated as trivalent, with its 4f electrons held in the core, so their moment and levels are left out. Its PAW file is pslibrary's, regenerated with an added f projector that was set by agreement with VASP.", "Tm's empty 4f level may really lie below the conduction band, and narrow the gap.", "The gap in r²SCAN+rVV10 is usually too narrow, unless a real 4f level lies inside it."], "structure": {"cell": {"a": 8.159, "c": 22.611}, "sites": [["K", "3a", 0, 0, 0], ["K", "9e", 0.5, 0, 0], ["Tm", "9d", 0.5, 0, 0.5], ["Sc", "3b", 0, 0, 0.5], ["Se", "6c", 0, 0, 0.2353], ["Se", "18h", 0.1631, 0.8369, 0.5673]], "relaxed_in": "r²SCAN+rVV10", "starting_structure": "a calculated one from the Alexandria database"}, "values": {"refractive_index_at_long_wavelengths": 2.31, "electronic_permittivity": 5.32, "refractive_index_at_589_nm": 2.46, "refractive_index_at_589_nm_by_polarisation": {"across c": 2.52, "along c": 2.33}, "birefringence_at_long_wavelengths": 0.132, "birefringence_at_589_nm": 0.189, "abbe_number": null, "onset_of_direct_absorption_at_1_per_μm_eV": 3.02, "onset_above_band_gap_eV": 0.43, "onset_of_direct_absorption_at_10_per_μm_eV": 3.55, "direct_absorption_at_589_nm_per_μm": 0, "efficiency_of_an_ideal_solar_cell_0.5_μm_thick_by_direct_absorption_percent": 4.8}, "ground_state": {"method": "r²SCAN+rVV10", "program": "our DFT code", "energy_above_hull_meV_per_atom": 4, "magnetic_order_without_4f_moments": "none"}, "notes_on_the_results": {"notes": ["Every transition is moved up by 0.54 eV, which makes the least direct gap 2.59 eV, as in HSE06. That is also its band gap. The calculated cell is nearly 4 copies of a smaller one, whose bands it folds together, so the least direct gap here may be an indirect gap of that smaller cell.", "The transition across r²SCAN+rVV10's least direct gap, at Γ in this cell's folded zone, is weak: its Kane energy 2|p|²/m is 0.06 eV, as a mean over polarisations (0.09 across c and 0.00 along c). Several states lie at each end, and the Kane energy is summed over those at one end. The first transition at that point whose mean Kane energy is 1 eV or more lies 0.96 eV higher.", "Direct absorption that is under 1 per μm, but can still matter in a thick piece, begins at the least direct gap of 2.59 eV.", "Some polarisation reaches 1 per μm at 2.97 eV, and at 3.37 eV all of them do, a spread of 0.40 eV. By axis, it is first reached at 2.97 eV across c and 3.37 eV along c.", "Up to 10 eV, the mean ε₂, smoothed by 0.1 eV, has peaks of 7.6 at 3.9 eV, 7.5 at 7.0 eV and 7.5 at 7.7 eV.", "The mean index rises by 0.1436 from 656 to 486 nm, for an Abbe number of 10.2, which doesn't count, since the crystal absorbs at or near those wavelengths.", "Sunlight (AM1.5G) offers 5.2 mA/cm² above the band gap of 2.59 eV, of which a film 500 nm thick on a mirror, with no reflection at its front, absorbs 2.3. With only the radiative loss of a perfect absorber with that gap, a film's efficiency would be 4.8%."]}, "run_times": {"this_property": ["Our DFT code, HSE06 single point with band energies (16 atoms, 25 k-points, bands at 3 k-points): 2.7 min on 16 vCPUs (Intel Xeon).", "Our DFT code, r²SCAN+rVV10 single point with independent-particle optics (16 atoms, 50 k-points, 202 bands, k·p interpolation between the k-points): 2.4 min on 4 vCPUs (Intel Xeon).", "Our DFT code, r²SCAN+rVV10 single point with independent-particle optics (16 atoms, 50 k-points, 1 k-point for the optics, 49 empty bands): 79 s on 4 vCPUs (Intel Xeon).", "Together these used 58 vCPU-minutes."]}}